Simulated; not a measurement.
{"step": "W(OH)Cl4* → WOCl4* + H*", "face": "W(110)", "about": "Part of a network of reactions for the thermal atomic layer deposition of W on itself. The slab was cut from the crystal at rev-vdW-DF2's lattice (a = 3.172 Å), and is 6.7 Å thick, with its lowest 50% of atoms held. In rev-vdW-DF2's tests of this slab with Cl, CO and an adatom, a finer k-mesh than the energies' moved an energy of adsorption by up to 0.04 eV (2.1%), a wider cell (where the site was the same) by 0.010 eV (0.5%), and more held layers by 0.02 eV (0.8%), where the percentages are of those energies' mean size.", "method": "Plane-wave PAW DFT in our DFT code. rev-vdW-DF2 made the structures and vibrations, from starts that learned potentials proposed, and r²SCAN+rVV10, optB88-vdW and RPBE are single points on those structures. optB88-vdW is close kin to rev-vdW-DF2, so their agreement shows little, and RPBE has no dispersion, so it binds large fragments too weakly. A star marks what is adsorbed. Each fragment is alone in its cell on a clean face, where a film that grows is crowded and rough. Energies are electronic, with no zero-point energy unless they say so. The slab is W64, with its lowest 32 atoms held, in a cell of 1.14 nm² by 25 Å, with a dipole correction. Its k-mesh is 3×3 for structures and 3×3 for energies, which are extrapolated from a Gaussian smearing of 0.2 eV. Each energy had a search for lower electronic states. rev-vdW-DF2's also tested for a magnet, and the other methods have spin only where it found one. Wavenumbers are with the slab held still, so by the reduced mass the stretch of a bond to one of its atoms is too low, by up to about half where that atom is much the lighter. Reactants and products are each at their lowest found, and apart, from runs that aren't among those timed here. For a metal complex that any cycle doses, a whole silane, H2, O2, O3 and N2O, that is only among the forms in which it lands from the gas. Atoms count as bonded within 1.22 times the sum of their covalent radii plus 0.1 Å, and hollows of different stacking aren't told apart.", "search": "The learned potential PET-MAD began 18 scans and 40 guesses with the bonds half made, and refined the lowest, which it also tried at 24 other places. Another learned potential climbed from 32 copies of the lowest tops. DFT tried 3 of the lowest paths, and a lower one may exist. Moves between sites and conformers are taken to be faster than the step. One calculator jumped between all these structures, which is the likely cause of any warning on its trajectory's energy.", "known_errors": ["Against 15 barriers of small molecules on Ru, Rh, Ir and NiAl, derived from measurements (three are those of functionals that match molecular beams, one of them RPBE), the mean absolute error was 0.41 eV (46% of the mean size) in rev-vdW-DF2, 0.50 (55%) in r²SCAN+rVV10, 0.35 (39%) in optB88-vdW and 0.16 (18%) in RPBE. On average rev-vdW-DF2 put the 7 from the gas 0.56 eV (77%) too low, the 5 splittings on the surface 0.29 eV (31%) too low and the 3 recombinations 0.28 eV (22%) too high. In rev-vdW-DF2, 29 differences between them of over 0.2 eV (0.87 on average) were 58% off, and 86% had the right sign. So rev-vdW-DF2 missed our pass mark (0.2 eV and 25%, with differences under 50% off and 85% right in sign). RPBE met it. Trends between faces are barely tested. No measured case had a halogen, a precursor or a large ligand, or was on Mo or a silicide.", "In all 26 whole reactions that were checked against tabulated enthalpies (of metal halides, carbonyls and RuO₄), all four methods put the way from the gaseous precursor to the film too far uphill, by a mean 1.6 to 1.9 eV a molecule (47% to 57% of the mean size). Their spread doesn't show this error, and how it's shared among the steps is unknown.", "A random 162 steps were searched again on PET-MAD alone, about three times as hard and from another seed. In rev-vdW-DF2 its top was over 0.1 eV lower (about 14% of a typical barrier) in 24, and that much higher in 11. Only 10 of the lower ones were converged saddles that lead to the products, and those were at most 0.5 eV lower.", "As a test of the program alone, VASP made r²SCAN+rVV10 single points on the same structures for 1099 steps of smaller fragments without spin. Its barriers differed from our DFT code's by a mean 0.004 eV (0.6% of their mean size), and by at most 0.03."], "outcome": "The top is a saddle that was converged on DFT's forces, with a negative curvature along its mode. DFT relaxations from its two sides gave the structures before and after it. Those could stop at 0.05 eV/Å, so either may be a shelf and no true minimum.", "top_above_the_reactants_eV": {"rev-vdW-DF2": 0.73, "r²SCAN+rVV10": 0.81, "optB88-vdW": 0.79, "RPBE": 0.74, "range": "0.08 eV, 10% of their mean size (0.08 eV without RPBE)"}, "reaction_energy_eV": {"rev-vdW-DF2": -0.72, "r²SCAN+rVV10": -0.88, "optB88-vdW": -0.71, "RPBE": -0.69, "range": "0.19 eV, 25% of their mean size (0.17 eV without RPBE)", "signs": "agree"}, "rates": {"about": "By transition-state theory, at kT/h over the highest in free energy of the top and the two sides, with no tunnelling, diffusion or count of equivalent paths. Where two fragments meet, a constant is per site, and is to be multiplied by both coverages. The adsorbate's atoms vibrate harmonically on a rigid slab, with imaginary modes and those under 50 cm⁻¹ raised to that, which understates the entropy of what is loosely bound.", "°C": [200, 300, 400], "forward": {"rev-vdW-DF2_zero_point_change_to_the_top_eV": -0.2, "rev-vdW-DF2_prefactor_over_the_top_at_300_°C_per_s": "1.3e+13", "log10_rate_constant_per_s": {"rev-vdW-DF2": [7.4, 8.4, 9.2], "r²SCAN+rVV10": [6.5, 7.7, 8.6], "optB88-vdW": [6.8, 8.0, 8.8], "RPBE": [7.3, 8.3, 9.1], "range": [0.9, 0.7, 0.6], "range_without_RPBE": [0.9, 0.7, 0.6]}}, "backward": {"rev-vdW-DF2_zero_point_change_to_the_top_eV": -0.07, "rev-vdW-DF2_prefactor_over_the_top_at_300_°C_per_s": "1.2e+13", "log10_rate_constant_per_s": {"rev-vdW-DF2": [-1.8, 0.9, 2.8], "r²SCAN+rVV10": [-4.2, -1.2, 1.0], "optB88-vdW": [-2.2, 0.6, 2.5], "RPBE": [-1.6, 1.1, 2.9], "range": [2.6, 2.3, 1.9], "range_without_RPBE": [2.4, 2.1, 1.8]}}}, "in_rev-vdW-DF2": {"apart": {"W(OH)Cl4*": "W to 4 W; Cl to 1 W (×3); O to 2 W", "WOCl4*": "W to 4 W; Cl to 1 W (×3); O to 3 W", "H*": "H to 3 W"}, "along_the_path": {"before": {"eV_against_the_top_on_the_structures_mesh": -0.73, "parting_O6–H7_Å": 0.98, "bonded": "W to 4 W; Cl to 1 W (×3); O to 2 W"}, "top": {"eV_against_the_top_on_the_structures_mesh": 0.0, "parting_O6–H7_Å": 1.3, "bonded": "W to 4 W; Cl to 1 W (×3); O to 2 W"}, "after": {"eV_against_the_top_on_the_structures_mesh": -1.39, "parting_O6–H7_Å": 2.79, "bonded": "W to 4 W; Cl to 1 W (×3); O to 2 W; H to 2 W"}}, "at_the_top": {"bonds_to_the_slab_Å": {"W1–W(s)": [2.57, 2.87, 2.96, 3.15], "Cl2–W(s)": [2.46], "Cl3–W(s)": [2.44], "Cl4–W(s)": [2.49], "O6–W(s)": [2.11, 2.26]}, "own_bonds_Å": {"W1–Cl2": 2.44, "W1–Cl3": 2.48, "W1–Cl4": 2.42, "W1–Cl5": 2.36, "W1–O6": 2.21}, "bader_charge_e": -1.68, "bader_charges_e": {"W1": 1.35, "Cl2": -0.52, "Cl3": -0.53, "Cl4": -0.53, "Cl5": -0.52, "O6": -1.05, "H7": 0.11}, "work_function_eV": {"clean": 5.02, "with_it": 5.61}, "d_band_centre_of_the_bonded_atoms_when_clean_eV": 0.0, "largest_move_of_a_slab_atom_Å": 0.16, "wavenumbers_cm-1": "1526i 48 56 77 90 120 129 137 152 195 213 221 240 263 273 283 290 328 481 725 1028", "structure_Å": "W1 0.00 0.00 2.17; Cl2 -2.10 1.20 2.47; Cl3 1.91 -1.53 2.57; Cl4 -1.30 -2.01 2.57; Cl5 0.44 0.60 4.41; O6 0.68 2.04 1.69; H7 1.95 2.10 1.42; W(s) 1.74 -1.67 0.14; W(s) 0.92 0.89 -0.06; W(s) -0.98 -1.74 0.11; W(s) -1.89 0.83 0.05; W(s) -0.06 3.45 0.08"}}, "run_times": ["a search for a fragment's poses with the learned potential PET-MAD (71 atoms): 413 s on 16 vCPUs (AMD EPYC).", "a search for a step's saddles with the learned potential PET-MAD (71 atoms): 956 s on 16 vCPUs (AMD EPYC).", "rev-vdW-DF2 search for a saddle and its ends in our DFT code, with the learned potential PET-MAD choosing the steps, 2 runs (71 atoms): 512 to 7,187 s each on 16 vCPUs (AMD EPYC).", "rev-vdW-DF2 relaxation of a slab in our DFT code (64 atoms): 78 s on 16 vCPUs (Intel Xeon).", "rev-vdW-DF2 single point on a slab in our DFT code, with a search for lower electronic states, 3 runs (64 to 71 atoms): 122 to 367 s each on 16 vCPUs (AMD EPYC, Intel Xeon).", "r²SCAN+rVV10 single point on a slab in our DFT code, with a search for lower electronic states, 2 runs (64 to 71 atoms): 151 to 513 s each on 16 vCPUs (AMD EPYC, Intel Xeon).", "optB88-vdW single point on a slab in our DFT code, with a search for lower electronic states, 2 runs (64 to 71 atoms): 45 to 105 s each on 16 vCPUs (AMD EPYC, Intel Xeon).", "RPBE single point on a slab in our DFT code, with a search for lower electronic states, 2 runs (64 to 71 atoms): 29 to 92 s each on 16 vCPUs (AMD EPYC, Intel Xeon).", "searches for saddles and their ends with a learned potential, and not DFT (71 atoms): 17 s on one shared H100.", "rev-vdW-DF2 force constants of an adsorbate by finite differences in our DFT code, 2 runs (71 atoms): 537 to 2,304 s each on 16 vCPUs (AMD EPYC, Intel Xeon)."]}